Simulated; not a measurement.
{"formula": "SnVSbO6", "space_group": "P4_2nm", "property": "magnetic ground state among collinear orders", "method": {"name": "r²SCAN+U (U = 1 eV on V)", "program": "dft", "known_error": "On oxides and halides with a U in our tests, it told rightly whether a magnet has a net moment or is an antiferromagnet in 158 of 184, missed measured ordered moments by 0.3 μB on average, and gave an order to 10 of 11 that really have none. Its competing phases and elements may have used any of our builds. Put on one zero, their energies agreed within 0.13 meV per atom in nine of ten, but about one magnetic run in fifty ended in another state."}, "notes": ["The moments are spins alone, and a site's is that within a sphere whose radius is about 0.4 of its atom's shortest bond.", "The values with spin–orbit coupling rest on a further run, with no atom moved and the spins started along c. All the others leave it out.", "In our tests on oxides, the gap in r²SCAN with a U missed measured ones by 0.5 eV on average, and was about as often too wide as too narrow."], "caution": "Some of these results are doubtful; see the notes after them.", "values": {"magnetic_order": "antiferromagnetic", "kind_of_order_is_decided_in_this_method": true, "net_moment_μB_per_formula_unit": 0.0, "site_moments_μB": {"V": [1.53, -1.53]}, "with_spin_orbit": {"sizes_of_spin_moments_μB": {"V": 1.53}}, "without_it_on_the_same_k_points": {"sizes_of_spin_moments_μB": {"V": 1.53}}, "list_of_orders": [{"order": "the ground state's order (spins opposed in half of the V–V pairs at 4.66 Å and half at 5.75 Å)", "energy_meV_per_magnetic_atom": -2.8}, {"order": "spins opposed in none of the V–V pairs at 4.66 Å and all at 5.75 Å", "energy_meV_per_magnetic_atom": -1.9}, {"order": "spins opposed in all of the V–V pairs at 4.66 Å and half at 5.75 Å", "energy_meV_per_magnetic_atom": -1.8}, {"order": "spins opposed in none of the V–V pairs at 4.66 Å and half at 5.75 Å", "energy_meV_per_magnetic_atom": -1.1}, {"order": "parallel spins", "energy_meV_per_magnetic_atom": 0}]}, "structure": {"cell": {"a": 4.664, "c": 9.41}, "sites": [["Sn", "2a", 0, 0, 0], ["V", "2a", 0, 0, 0.3321], ["Sb", "2a", 0, 0, 0.6656], ["O", "4c", 0.1899, 0.1899, 0.5017], ["O", "4c", 0.1969, 0.1969, 0.8279], ["O", "4c", 0.1989, 0.1989, 0.1678]], "relaxed_in": "r²SCAN+U (U = 1 eV on V)", "starting_structure": "a guess, made by putting other elements into another crystal's structure, and relaxing or resizing it with learned potentials"}, "ground_state": {"method": "r²SCAN+U", "program": "dft", "energy_above_hull_meV_per_atom": 0}, "notes_on_the_results": {"notes": ["By their coarse meshes of k-points, the list's energies can be several meV off.", "Spins are opposed in half of the V–V pairs at 4.66 Å and in half at 5.75 Å. The spins form (100) layers 2.3 Å apart, two up and two down.", "This is the lowest state found from eight collinear starts. The list's distances and energies, per V, are from rougher runs with fewer k-points, on the structure relaxed from parallel spins. With the full k-points, and relaxed only where that promised a gain, this state lies 2.8 meV per V below parallel spins. Relaxing this order promised next to no gain, so its structure is the one to which the parallel start relaxed. The list leaves out the state without moments, which lies at +1533.", "The electrons with a U may settle in several states, and this is the lowest that a search found in this cell."]}}